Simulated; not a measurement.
{"formula": "ZnNi2AsO6", "space_group": "P1", "property": "relaxed structure and formation energy", "method": {"name": "r²SCAN+U (U = 2.4 eV on Ni)", "program": "dft", "known_error": "On oxides and halides with a U in our tests, it missed measured formation enthalpies by 0.03 eV per atom and volumes by 1% on average. Its competing phases and elements may have used any of our builds. Put on one zero, their energies agreed within 0.13 meV per atom in nine of ten, but about one magnetic run in fifty ended in another state."}, "notes": ["A learned potential took the relaxation's first steps, and DFT finished it. No distortion of lower symmetry was looked for, except any that an order of spins or orbitals brings, so the crystal may be unstable against one.", "The hull is built from a list of measured and predicted phases of these elements, in the same method. Most of those were relaxed by a learned potential and then loosely by DFT, which in a few left the potential's cell as it was.", "The energies of the metals with a U, and of O₂, F₂ and Cl₂, each have a shift that is fitted to measured formation enthalpies.", "A label such as Ni1 counts that element's sites, in the structure's order.", "The formation energy is relative to hcp Zn, Ni's fitted energy, black As (not its usual form) and O₂'s fitted energy.", "Our list of phases has no other structure of this formula, so none was compared.", "Its gap is called direct or indirect in the zone of the magnetic cell, which is twice as large as the crystal's primitive cell and folds its bands.", "In our tests on oxides of divalent Mn or Ni, the gap in r²SCAN with a U was mostly too narrow, by up to 1.8 eV.", "r²SCAN+U can choose the wrong magnetic order, or give one to a crystal that really has none."], "caution": "Some of these results are doubtful; see the notes after them.", "values": {"formation_energy_eV_per_atom": -1.349, "energy_above_hull_meV_per_atom": 43, "band_gap_eV": 0.76, "gap_is_direct": false, "least_direct_gap_eV": 0.79, "density_g_per_cm3": 6.08, "volume_Å3_per_atom": 9.66, "magnetic_order": "antiferromagnetic", "kind_of_order_is_decided_in_this_method": true, "net_moment_μB_per_formula_unit": 0.0, "dimensions_of_bonding": 3, "is_polar": true, "nearest_neighbours_Å": {"As–O": 1.78, "Ni–O": 1.89, "Zn–O": 1.95}, "neighbours": {"Zn": "6 O (3 at 1.95 to 1.98 and 3 at 2.26 to 2.43 Å) [ZnO₆ octahedron, uneven bonds, angles 69 to 109°]", "Ni1": "6 O at 1.89 to 2.07 Å [NiO₆ octahedron, angles 78 to 99°]", "Ni2": "6 O at 2.01 to 2.12 Å [NiO₆ octahedron, angles 72 to 102°]", "As": "6 O at 1.78 to 1.92 Å [AsO₆ octahedron, angles 82 to 98°]", "O1, O3 and O5": "1 As at 1.78 to 1.84 Å, 2 Ni at 1.90 to 2.07 Å and 1 Zn at 2.26 to 2.43 Å", "O2": "2 Ni at 1.89 and 2.12 Å, 1 As at 1.90 Å and 1 Zn at 1.98 Å", "O4 and O6": "1 As at 1.84 to 1.92 Å, 1 Zn at 1.95 to 1.97 Å and 2 Ni at 1.91 to 2.10 Å"}, "shortest_distances_of_other_pairs_Å": {"Zn–Ni": 2.87, "Ni–Ni": 3.49}, "lowest_mixture_of_other_formulas": [{"formula": "Ni3(AsO4)2", "space_group": "Cmce", "share_of_atoms": 0.433, "formation_energy_eV_per_atom": -1.414, "structure_is_from": "the Materials Project"}, {"formula": "ZnNi2O4", "space_group": "I4_1/a", "share_of_atoms": 0.35, "formation_energy_eV_per_atom": -1.222, "structure_is_from": "the Materials Project"}, {"formula": "Zn3(AsO4)2", "space_group": "P2_1/c", "share_of_atoms": 0.217, "formation_energy_eV_per_atom": -1.62, "structure_is_from": "the Materials Project"}], "energy_above_that_mixture_meV_per_atom": 43}, "structure": {"cell": {"a": 4.888, "b": 4.946, "c": 5.302, "alpha": 116.77, "beta": 90.06, "gamma": 118.56}, "sites": [["Zn", "1a", 0, 0, 0], ["Ni", "1a", 0.213, 0.4283, 0.6292], ["Ni", "1a", 0.7256, 0.4585, 0.1721], ["As", "1a", 0.5263, 0.0507, 0.5714], ["O", "1a", 0.1585, 0.6006, 0.3846], ["O", "1a", 0.3258, 0.2523, 0.8356], ["O", "1a", 0.422, 0.2279, 0.3734], ["O", "1a", 0.6029, 0.9461, 0.845], ["O", "1a", 0.7815, 0.9437, 0.3626], ["O", "1a", 0.9125, 0.5119, 0.8295]], "relaxed_in": "r²SCAN+U (U = 2.4 eV on Ni)", "before_relaxation": {"source": "a calculated one from the Alexandria database", "space_group": "P1", "cell": {"a": 4.97, "b": 5.014, "c": 5.378, "alpha": 116.97, "beta": 90.1, "gamma": 118.64}, "sites": [["Zn", "1a", 0, 0, 0], ["Ni", "1a", 0.2131, 0.429, 0.6341], ["Ni", "1a", 0.726, 0.4592, 0.1768], ["As", "1a", 0.5271, 0.0508, 0.5739], ["O", "1a", 0.157, 0.5976, 0.3859], ["O", "1a", 0.3295, 0.2543, 0.8404], ["O", "1a", 0.4223, 0.2273, 0.3755], ["O", "1a", 0.6024, 0.9459, 0.8483], ["O", "1a", 0.7835, 0.9439, 0.3657], ["O", "1a", 0.913, 0.5124, 0.8353]]}}, "notes_on_the_results": {"notes": ["Through its 6 O, Zn shares a face with 1 Ni, edges with 3 Ni, and corners with 3 Ni and 6 As. Through its 6 O, Ni1 shares a face with 1 Zn, edges with 3 As, and corners with 3 Zn and 6 Ni (Ni–O–Ni 125 to 140°). Through its 6 O, Ni2 shares a face with 1 As, edges with 3 Zn, and corners with 6 Ni (Ni–O–Ni 125 to 140°) and 3 As. Through its 6 O, As shares a face with 1 Ni, edges with 3 Ni, and corners with 6 Zn and 3 Ni.", "Occupations of the d shells' natural orbitals, out of 1 for each spin, with U = 2.4 eV on Ni: Ni1, majority 1.00 × 3, 0.99, 0.64 and minority 1.00 × 2, 0.99, 0.32, 0.23; Ni2, majority 1.00 × 2, 0.99 × 2, 0.98 and minority 1.00, 0.99 × 2, 0.16, 0.14.", "The electrons with a U may settle in several states, and this is the lowest that a search found in this cell."]}, "run_times": {"relaxation_and_ground_state": ["The learned potential PET-OMat, first guess at the structure, which DFT may not use (10 atoms): 10 s on 4 vCPUs (Intel Xeon).", "r²SCAN+U single point, 7 runs: from 12 s (20 atoms, 24 k-points, spin-polarised, light settings) to 66 s (10 atoms, 120 k-points, spin-polarised) on 4 vCPUs, summing to 3.3 min.", "r²SCAN+U single point, 23 runs (spin-polarised): from 9 s (10 atoms, 216 k-points, light settings) to 44 s (20 atoms, 224 k-points) on 16 vCPUs (AMD EPYC), summing to 6.7 min.", "r²SCAN+U search for the lowest filling of the orbitals, 3 runs (spin-polarised, light settings): from 21 s (20 atoms, 18 k-points) to 30 s (10 atoms, 3×3×3 k-mesh) on 4 vCPUs (AMD EPYC), summing to 75 s.", "r²SCAN+U relaxation, 3 runs (spin-polarised): from 48 s (10 atoms, 448 k-points, 2 steps) to 71 s (10 atoms, 448 k-points, 9 steps) on 16 vCPUs (AMD EPYC), summing to 3.0 min.", "r²SCAN+U single point with band energies, 3 runs (20 atoms, 224 k-points, spin-polarised): from 39 s (bands at 15 k-points) to 1.8 min (bands at 336 k-points) on 16 vCPUs (AMD EPYC), summing to 3.1 min.", "Together these used 3.7 vCPU-hours."]}}